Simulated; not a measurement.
{"formula": "C8H18Si2", "space_group": "P2_1/c", "property": "band gap under pressure", "method": {"name": "r²SCAN+rVV10, from cells of slightly less and more volume with the shape and atoms relaxed, at 0 K", "program": "dft", "known_error": "In our tests of r²SCAN on nine mostly stiff crystals without moments, the gap's dE/d ln V was on average 1.0 eV from the measured one and its dE/dP 7 meV per GPa, though a soft crystal's error per GPa can be many times that."}, "notes": ["Its molecules, chains or layers are only weakly bound to one another, so the modulus, and any slope per GPa, is rough.", "The remaining notes are on the crystal's structure and ground state.", "In a crystal of molecules, the gap in r²SCAN+rVV10 was typically 35 to 45% narrower than by G₀W₀ in our tests."], "values": {"gap_slope_with_pressure_meV_per_GPa": -135, "gap_slope_with_log_volume_eV": 1.14, "least_direct_gap_slope_with_log_volume_eV": 1.14, "hydrostatic_bulk_modulus_GPa": 8.4}, "structure": {"cell": {"a": 5.949, "b": 10.206, "c": 9.444, "beta": 105.52}, "sites": [["Si", "4e", 0.1177, 0.1162, 0.3044], ["C", "4e", 0.0295, 0.0289, 0.4512], ["C", "4e", 0.1513, 0.6567, 0.3435], ["C", "4e", 0.2696, 0.2296, 0.8825], ["C", "4e", 0.3191, 0.0073, 0.2373], ["H", "4e", 0.1118, 0.7265, 0.4213], ["H", "4e", 0.1587, 0.1692, 0.9315], ["H", "4e", 0.2311, 0.5697, 0.4036], ["H", "4e", 0.2807, 0.7022, 0.296], ["H", "4e", 0.2349, 0.5851, 0.6952], ["H", "4e", 0.3127, 0.1719, 0.7957], ["H", "4e", 0.3763, 0.0542, 0.149], ["H", "4e", 0.4313, 0.2503, 0.4669], ["H", "4e", 0.475, 0.5148, 0.8259]], "relaxed_in": "r²SCAN+rVV10", "starting_structure": "a measured one from the Crystallography Open Database"}, "ground_state": {"method": "r²SCAN+rVV10", "program": "dft", "energy_above_hull_meV_per_atom": 106, "band_gap_eV": 5.35, "magnetic_order": "none"}, "notes_on_the_results": {"notes": ["With 2% less and more volume (steps of 0.02 in ln V), and the shape and atoms relaxed, the pressure changes by +0.18 and −0.15 GPa, which is a bulk modulus of 8.4 GPa. Each 1% of volume changes a by 0.24%, b by 0.41% and c by 0.31%, and the angles too.", "The r²SCAN+rVV10 gap changes by −24 meV when squeezed and by +22 meV when stretched, so dE/d ln V is 1.14 eV and dE/dP is −135.4 meV per GPa.", "The gap stays direct, so the least direct gap has nearly the same slope.", "The remaining notes are on the crystal's structure and ground state.", "Its volume ends 5% smaller than in the measured structure from which it began. The calculation leaves out thermal and zero-point expansion."]}, "run_times": {"this_property": ["r²SCAN+rVV10 relaxation in a fixed cell, 9 runs (56 atoms, 72 k-points): from 20 s (2 steps) to 48 s (6 steps) on 16 vCPUs (Intel Xeon), summing to 5.0 min.", "r²SCAN+rVV10 single point with band energies, 3 runs (56 atoms, 20 k-points, bands at 72 k-points): 19 to 22 s each on 16 vCPUs (Intel Xeon), summing to 61 s.", "Together these used 95 vCPU-minutes."]}}